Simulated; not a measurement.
{"material": "monolayer PdS₂ on VSe₂", "family": "contacts to monolayer semiconductors", "design": {"channel": "PdS2", "contact": "VSe2", "face": null}, "system": "monolayer PdS₂ on VSe₂", "channel": "PdS₂", "contact": "VSe₂", "contact_structure": "1T", "contact_face": "(0001)", "method": "One unstrained sheet on a slab of the contact, relaxed in r²SCAN+rVV10 by our DFT code, with 0.1 eV of Gaussian smearing, from a structure that the learned potential PET-MAD had chosen and relaxed. The free sheet's HSE06 band edges, with spin–orbit shifts from r²SCAN in VASP, are placed by the electrostatic potential at the sheet's innermost atoms. The values are the cells' weighted mean.", "check_against_measurements": {"summary": "Against published spectra of 18 monolayers on clean conductors (such as those of Bruix et al.), hole barriers were 0.20 eV off (root mean square, and 0.64 at worst), and the change from one channel to another 0.13 eV off, while three monolayer transistors' electron barriers (Xing et al. and Liu et al.) were 0.16 to 0.63 eV under the calculated ones. The change from one contact to another is much less sure: in those spectra it was 0.23 eV off, no better than predicting no change (0.20), and in devices, mostly of thicker flakes that were calculated as one sheet, it was 0.34 eV off against 0.42, a gain that rests on one laboratory's series, with only 5 of 14 large calculated changes measured at half their size or more. One more measured contact gave no result, as its relaxation didn't settle. A later comparison, with one spectrum each of MoSSe, WSSe, PtTe₂, phosphorene, arsenene and PbI₂ (such as that of Sakano et al.), was worse: their hole barriers were 0.38 eV off (0.73 for phosphorene), and a change of channel 0.41 eV, against 0.73 for predicting none. Beyond those, only the dichalcogenides of Mo and W, PtSe₂, InSe and GaSe were compared. The other properties, the metallic compounds and most of the other contacts weren't.", "properties": {"electron barrier": {"bar": "missed, with an error of 0.23 eV in a change of contact in spectra, against 0.20 for predicting no change, though it met the bar in devices and, over all the spectra, for a change of channel", "least_change_taken_as_resolved": "0.45 eV"}, "hole barrier": {"bar": "missed, with an error of 0.23 eV in a change of contact in spectra, against 0.20 for predicting no change, though it met the bar in devices and, over all the spectra, for a change of channel", "least_change_taken_as_resolved": "0.45 eV"}}, "failed": {"a barrier's change between two contacts, against spectra": "an error in a change of 0.23 eV, against a bar of 0.40 and 0.20 for predicting no change, though it beat that against devices"}}, "limits": "This is an ideal, clean and static contact to an undoped sheet, unlike a metal that is evaporated straight onto one. The free sheet's edges are moved rigidly, which leaves out the contact's screening of the gap and the mixing of their states. Barriers read from transistors can be far lower. Only pure Fe, Co and Ni have spin, and no charge density wave is looked for, though a contact's free top layer can relax into one. The sheet can shift one thin slab's work function by up to about 0.3 eV.", "definitions": "The electron barrier is the sheet's conduction edge less the Fermi level, and the hole barrier the Fermi level less its valence edge. The spacing is between the two facing planes of atoms. The work of separation parts the two without letting either relax.", "free_sheet": {"structure": "pentagonal", "lattice_A": [5.407, 5.526], "ionisation_energy_eV": 6.224, "electron_affinity_eV": 3.987}, "values": {"electron_barrier_eV": 1.145, "hole_barrier_eV": 1.092, "work_function_of_slab_underside_eV": 5.218, "vacuum_level_change_on_adding_sheet_eV": -0.055, "rigid_work_of_separation_J_per_m2": 0.296, "spacing_between_outer_planes_A": 3.14}, "cells": [{"contact_thickness": "2 layers", "contact_strains": [0.0304, 0.0052], "area_A2": 149.4, "weight": 0.659, "values": {"electron_barrier_eV": 1.199, "hole_barrier_eV": 1.038, "work_function_of_slab_underside_eV": 5.281, "vacuum_level_change_on_adding_sheet_eV": -0.065, "rigid_work_of_separation_J_per_m2": 0.285, "spacing_between_outer_planes_A": 3.161}, "largest_force_eV_per_A": 0.035, "structure_from_learned_potential": {"cell_A": [[-10.814, 5.526, 0.0], [-5.407, -11.052, 0.0], [0.0, 0.0, 27.869]], "symbols": ["S", "S", "Pd", "Pd", "S", "S", "S", "S", "Pd", "Pd", "S", "S", "S", "S", "Pd", "Pd", "S", "S", "S", "S", "Pd", "Pd", "S", "S", "S", "S", "Pd", "Pd", "S", "S", "Se", "Se", "Se", "Se", "Se", "Se", "Se", "Se", "Se", "Se", "Se", "Se", "Se", "Se", "Se", "V", "V", "V", "V", "V", "V", "V", "V", "V", "V", "V", "V", "V", "V", "V", "Se", "Se", "Se", "Se", "Se", "Se", "Se", "Se", "Se", "Se", "Se", "Se", "Se", "Se", "Se", "Se", "Se", "Se", "Se", "Se", "Se", "Se", "Se", "Se", "Se", "Se", "Se", "Se", "Se", "Se", "V", "V", "V", "V", "V", "V", "V", "V", "V", "V", "V", "V", "V", "V", "V", "Se", "Se", "Se", "Se", "Se", "Se", "Se", "Se", "Se", "Se", "Se", "Se", "Se", "Se", "Se"], "positions_A": [[-20.383, -6.004, 20.862], [-18.798, -3.228, 20.837], [-18.238, -5.384, 20.188], [-15.532, -2.618, 20.195], [-17.684, -2.012, 19.557], [-16.084, -4.769, 19.579], [-20.407, -0.478, 20.808], [-18.821, 2.289, 20.869], [-18.251, 0.141, 20.188], [-15.538, 2.898, 20.187], [-17.703, 3.494, 19.588], [-16.102, 0.746, 19.551], [-14.971, -6.012, 20.829], [-13.375, -3.239, 20.83], [-12.831, -5.394, 20.143], [-10.142, -2.626, 20.152], [-12.298, -2.032, 19.51], [-10.681, -4.783, 19.509], [-14.971, -0.459, 20.826], [-13.375, 2.292, 20.794], [-12.835, 0.14, 20.122], [-10.132, 2.903, 20.125], [-12.284, 3.526, 19.509], [-10.685, 0.746, 19.474], [-9.594, -0.46, 20.788], [-7.98, 2.295, 20.784], [-7.431, 0.134, 20.158], [-4.722, 2.891, 20.148], [-6.862, 3.501, 19.498], [-5.258, 0.716, 19.548], [-0.002, 0.017, 16.245], [-3.241, -1.062, 16.256], [-3.935, -4.367, 16.266], [-4.67, -7.696, 16.305], [-5.77, 1.151, 16.229], [-6.458, -2.156, 16.237], [-7.191, -5.48, 16.296], [-7.935, -8.817, 16.276], [-8.3, 3.343, 16.248], [-8.989, 0.044, 16.248], [-9.708, -3.259, 16.292], [-10.449, -6.603, 16.289], [-11.519, 2.248, 16.236], [-12.229, -1.044, 16.263], [-12.967, -4.384, 16.307], [-1.92, 0.404, 14.72], [-5.145, -0.694, 14.703], [-5.862, -4.032, 14.743], [-6.602, -7.356, 14.776], [-7.678, 1.504, 14.7], [-8.387, -1.816, 14.724], [-9.127, -5.127, 14.774], [-9.85, -8.427, 14.722], [-10.205, 3.708, 14.698], [-10.912, 0.398, 14.712], [-11.649, -2.916, 14.767], [-12.376, -6.233, 14.756], [-2.626, -2.904, 14.714], [-3.35, -6.231, 14.747], [-14.894, -4.032, 14.767], [-1.318, -1.447, 13.183], [-4.559, -2.565, 13.196], [-5.279, -5.884, 13.23], [-5.993, -9.177, 13.223], [-7.082, -0.352, 13.182], [-7.801, -3.678, 13.223], [-8.515, -6.967, 13.23], [-3.835, 0.77, 13.189], [-9.606, 1.86, 13.176], [-10.327, -1.469, 13.211], [-11.043, -4.766, 13.241], [-6.36, 2.986, 13.197], [-12.852, 0.749, 13.201], [-13.568, -2.565, 13.236], [-14.285, -5.859, 13.21], [0.0, 0.0, 10.064], [-3.244, -1.105, 10.064], [-3.965, -4.421, 10.064], [-4.686, -7.736, 10.064], [-5.768, 1.105, 10.064], [-6.488, -2.21, 10.064], [-7.209, -5.526, 10.064], [-7.93, -8.842, 10.064], [-8.291, 3.316, 10.064], [-9.012, 0.0, 10.064], [-9.733, -3.316, 10.064], [-10.454, -6.631, 10.064], [-11.535, 2.21, 10.064], [-12.256, -1.105, 10.064], [-12.977, -4.421, 10.064], [-1.922, 0.368, 8.537], [-5.167, -0.737, 8.537], [-5.888, -4.052, 8.537], [-6.608, -7.368, 8.537], [-7.69, 1.474, 8.537], [-8.411, -1.842, 8.537], [-9.132, -5.158, 8.537], [-9.853, -8.473, 8.537], [-10.213, 3.684, 8.537], [-10.934, 0.368, 8.537], [-11.655, -2.947, 8.537], [-12.376, -6.263, 8.537], [-2.643, -2.947, 8.537], [-3.364, -6.263, 8.537], [-14.899, -4.052, 8.537], [-1.322, -1.474, 7.0], [-4.566, -2.579, 7.0], [-5.287, -5.894, 7.0], [-6.008, -9.21, 7.0], [-7.089, -0.368, 7.0], [-7.81, -3.684, 7.0], [-8.531, -7.0, 7.0], [-3.845, 0.737, 7.0], [-9.612, 1.842, 7.0], [-10.333, -1.474, 7.0], [-11.054, -4.789, 7.0], [-6.368, 2.947, 7.0], [-12.857, 0.737, 7.0], [-13.578, -2.579, 7.0], [-14.298, -5.894, 7.0]]}, "structure_after_dft": {"cell_A": [[-10.814, 5.526, 0.0], [-5.407, -11.052, 0.0], [0.0, 0.0, 27.869]], "symbols": ["S", "S", "Pd", "Pd", "S", "S", "S", "S", "Pd", "Pd", "S", "S", "S", "S", "Pd", "Pd", "S", "S", "S", "S", "Pd", "Pd", "S", "S", "S", "S", "Pd", "Pd", "S", "S", "Se", "Se", "Se", "Se", "Se", "Se", "Se", "Se", "Se", "Se", "Se", "Se", "Se", "Se", "Se", "V", "V", "V", "V", "V", "V", "V", "V", "V", "V", "V", "V", "V", "V", "V", "Se", "Se", "Se", "Se", "Se", "Se", "Se", "Se", "Se", "Se", "Se", "Se", "Se", "Se", "Se", "Se", "Se", "Se", "Se", "Se", "Se", "Se", "Se", "Se", "Se", "Se", "Se", "Se", "Se", "Se", "V", "V", "V", "V", "V", "V", "V", "V", "V", "V", "V", "V", "V", "V", "V", "Se", "Se", "Se", "Se", "Se", "Se", "Se", "Se", "Se", "Se", "Se", "Se", "Se", "Se", "Se"], "positions_A": [[-20.39, -5.977, 20.775], [-18.807, -3.198, 20.784], [-18.251, -5.341, 20.103], [-15.533, -2.574, 20.121], [-17.691, -1.968, 19.507], [-16.109, -4.707, 19.479], [-20.416, -0.44, 20.756], [-18.833, 2.336, 20.788], [-18.265, 0.183, 20.134], [-15.541, 2.934, 20.088], [-17.707, 3.526, 19.483], [-16.12, 0.78, 19.475], [-14.978, -5.986, 20.685], [-13.384, -3.213, 20.751], [-12.84, -5.354, 20.035], [-10.145, -2.58, 20.056], [-12.307, -2.005, 19.42], [-10.681, -4.742, 19.443], [-14.966, -0.421, 20.746], [-13.378, 2.325, 20.675], [-12.846, 0.178, 20.006], [-10.14, 2.944, 19.96], [-12.301, 3.58, 19.39], [-10.705, 0.786, 19.322], [-9.6, -0.409, 20.647], [-7.999, 2.329, 20.622], [-7.436, 0.174, 20.02], [-4.717, 2.933, 20.076], [-6.84, 3.553, 19.38], [-5.253, 0.76, 19.454], [-0.032, -0.082, 16.244], [-3.287, -0.962, 16.305], [-3.935, -4.313, 16.265], [-4.6, -7.743, 16.321], [-5.801, 1.21, 16.227], [-6.391, -2.202, 16.212], [-7.22, -5.557, 16.298], [-7.954, -8.767, 16.289], [-8.243, 3.293, 16.226], [-9.01, -0.042, 16.272], [-9.725, -3.214, 16.294], [-10.476, -6.507, 16.329], [-11.548, 2.264, 16.201], [-12.244, -0.959, 16.298], [-12.989, -4.334, 16.327], [-2.029, 0.523, 14.728], [-5.132, -0.496, 14.677], [-5.923, -4.304, 14.806], [-6.386, -7.536, 14.839], [-7.774, 1.24, 14.743], [-8.217, -1.986, 14.772], [-9.255, -4.998, 14.751], [-9.965, -8.158, 14.662], [-10.033, 3.483, 14.745], [-10.97, 0.428, 14.679], [-11.738, -2.663, 14.691], [-12.341, -6.025, 14.743], [-2.744, -2.611, 14.653], [-3.265, -6.04, 14.709], [-14.959, -4.282, 14.827], [-1.303, -1.389, 13.236], [-4.612, -2.52, 13.244], [-5.26, -5.944, 13.211], [-5.969, -9.228, 13.205], [-7.077, -0.402, 13.148], [-7.776, -3.732, 13.197], [-8.492, -6.92, 13.298], [-3.862, 0.887, 13.166], [-9.584, 1.796, 13.123], [-10.311, -1.442, 13.218], [-11.077, -4.665, 13.198], [-6.419, 3.034, 13.251], [-12.87, 0.863, 13.176], [-13.61, -2.522, 13.276], [-14.282, -5.901, 13.198], [0.0, 0.0, 10.125], [-3.244, -1.105, 10.125], [-3.965, -4.421, 10.125], [-4.686, -7.736, 10.125], [-5.768, 1.105, 10.125], [-6.488, -2.21, 10.125], [-7.209, -5.526, 10.125], [-7.93, -8.842, 10.125], [-8.291, 3.316, 10.125], [-9.012, 0.0, 10.125], [-9.733, -3.316, 10.125], [-10.454, -6.631, 10.125], [-11.535, 2.21, 10.125], [-12.256, -1.105, 10.125], [-12.977, -4.421, 10.125], [-1.922, 0.368, 8.601], [-5.167, -0.737, 8.601], [-5.888, -4.052, 8.601], [-6.608, -7.368, 8.601], [-7.69, 1.474, 8.601], [-8.411, -1.842, 8.601], [-9.132, -5.158, 8.601], [-9.853, -8.473, 8.601], [-10.213, 3.684, 8.601], [-10.934, 0.368, 8.601], [-11.655, -2.947, 8.601], [-12.376, -6.263, 8.601], [-2.643, -2.947, 8.601], [-3.364, -6.263, 8.601], [-14.899, -4.052, 8.601], [-1.322, -1.474, 7.062], [-4.566, -2.579, 7.062], [-5.287, -5.894, 7.062], [-6.008, -9.21, 7.062], [-7.089, -0.368, 7.062], [-7.81, -3.684, 7.062], [-8.531, -7.0, 7.062], [-3.845, 0.737, 7.062], [-9.612, 1.842, 7.062], [-10.333, -1.474, 7.062], [-11.054, -4.789, 7.062], [-6.368, 2.947, 7.062], [-12.857, 0.737, 7.062], [-13.578, -2.579, 7.062], [-14.298, -5.894, 7.062]]}}, {"contact_thickness": "2 layers", "contact_strains": [-0.0264, -0.0425], "area_A2": 89.64, "weight": 0.341, "values": {"electron_barrier_eV": 1.041, "hole_barrier_eV": 1.196, "work_function_of_slab_underside_eV": 5.095, "vacuum_level_change_on_adding_sheet_eV": -0.036, "rigid_work_of_separation_J_per_m2": 0.317, "spacing_between_outer_planes_A": 3.099}, "largest_force_eV_per_A": 0.037, "structure_from_learned_potential": {"cell_A": [[0.0, 5.526, 0.0], [-16.221, 0.0, 0.0], [0.0, 0.0, 28.229]], "symbols": ["S", "S", "Pd", "Pd", "S", "S", "S", "S", "Pd", "Pd", "S", "S", "S", "S", "Pd", "Pd", "S", "S", "Se", "Se", "Se", "Se", "Se", "Se", "Se", "Se", "Se", "Se", "V", "V", "V", "V", "V", "V", "V", "V", "V", "V", "Se", "Se", "Se", "Se", "Se", "Se", "Se", "Se", "Se", "Se", "Se", "Se", "Se", "Se", "Se", "Se", "Se", "Se", "Se", "Se", "V", "V", "V", "V", "V", "V", "V", "V", "V", "V", "Se", "Se", "Se", "Se", "Se", "Se", "Se", "Se", "Se", "Se"], "positions_A": [[-17.152, 3.106, 21.218], [-15.557, 5.86, 21.229], [-15.002, 3.708, 20.564], [-12.296, 6.468, 20.566], [-14.45, 7.072, 19.941], [-12.846, 4.307, 19.938], [-11.74, 3.094, 21.228], [-10.145, 5.866, 21.216], [-9.595, 3.712, 20.558], [-6.892, 6.478, 20.54], [-9.047, 7.084, 19.921], [-7.446, 4.32, 19.92], [-6.333, 3.104, 21.198], [-4.743, 5.872, 21.197], [-4.185, 3.718, 20.541], [-1.483, 6.478, 20.562], [-3.629, 7.09, 19.921], [-2.029, 4.325, 19.926], [-1.62, 2.737, 16.705], [0.0, -0.012, 16.712], [-4.873, 2.762, 16.698], [-3.244, -0.02, 16.694], [-8.112, 2.751, 16.688], [-6.486, 0.003, 16.69], [-11.353, 2.75, 16.71], [-9.738, -0.022, 16.705], [-14.598, 2.768, 16.681], [-12.978, 0.004, 16.68], [-3.248, 1.832, 15.104], [-1.613, 4.576, 15.105], [-6.488, 1.855, 15.085], [-4.864, 4.609, 15.088], [-9.734, 1.814, 15.1], [-8.11, 4.605, 15.1], [-12.969, 1.863, 15.088], [-11.357, 4.583, 15.094], [0.005, 1.822, 15.095], [-14.605, 4.628, 15.087], [-1.624, 0.917, 13.511], [-16.221, 3.684, 13.502], [-4.863, 0.93, 13.496], [-3.24, 3.685, 13.505], [-8.111, 0.926, 13.498], [-6.489, 3.697, 13.494], [-11.354, 0.922, 13.502], [-9.73, 3.682, 13.507], [-14.596, 0.936, 13.49], [-12.978, 3.698, 13.49], [-1.622, 2.763, 10.202], [0.0, 0.0, 10.202], [-4.866, 2.763, 10.202], [-3.244, 0.0, 10.202], [-8.11, 2.763, 10.202], [-6.488, 0.0, 10.202], [-11.355, 2.763, 10.202], [-9.733, 0.0, 10.202], [-14.599, 2.763, 10.202], [-12.977, 0.0, 10.202], [-3.244, 1.842, 8.602], [-1.622, 4.605, 8.602], [-6.488, 1.842, 8.602], [-4.866, 4.605, 8.602], [-9.733, 1.842, 8.602], [-8.11, 4.605, 8.602], [-12.977, 1.842, 8.602], [-11.355, 4.605, 8.602], [0.0, 1.842, 8.602], [-14.599, 4.605, 8.602], [-1.622, 0.921, 7.0], [-16.221, 3.684, 7.0], [-4.866, 0.921, 7.0], [-3.244, 3.684, 7.0], [-8.11, 0.921, 7.0], [-6.488, 3.684, 7.0], [-11.355, 0.921, 7.0], [-9.733, 3.684, 7.0], [-14.599, 0.921, 7.0], [-12.977, 3.684, 7.0]]}, "structure_after_dft": {"cell_A": [[0.0, 5.526, 0.0], [-16.221, 0.0, 0.0], [0.0, 0.0, 28.229]], "symbols": ["S", "S", "Pd", "Pd", "S", "S", "S", "S", "Pd", "Pd", "S", "S", "S", "S", "Pd", "Pd", "S", "S", "Se", "Se", "Se", "Se", "Se", "Se", "Se", "Se", "Se", "Se", "V", "V", "V", "V", "V", "V", "V", "V", "V", "V", "Se", "Se", "Se", "Se", "Se", "Se", "Se", "Se", "Se", "Se", "Se", "Se", "Se", "Se", "Se", "Se", "Se", "Se", "Se", "Se", "V", "V", "V", "V", "V", "V", "V", "V", "V", "V", "Se", "Se", "Se", "Se", "Se", "Se", "Se", "Se", "Se", "Se"], "positions_A": [[-17.143, 3.075, 21.084], [-15.55, 5.821, 21.083], [-15.003, 3.675, 20.407], [-12.291, 6.435, 20.408], [-14.45, 7.036, 19.781], [-12.842, 4.272, 19.779], [-11.744, 3.057, 21.083], [-10.151, 5.832, 21.083], [-9.601, 3.683, 20.421], [-6.888, 6.455, 20.411], [-9.046, 7.058, 19.789], [-7.45, 4.297, 19.793], [-6.333, 3.076, 21.074], [-4.744, 5.844, 21.075], [-4.188, 3.696, 20.417], [-1.474, 6.453, 20.426], [-3.623, 7.068, 19.799], [-2.032, 4.303, 19.797], [-1.621, 2.654, 16.741], [0.007, -0.051, 16.694], [-4.845, 2.785, 16.664], [-3.249, -0.076, 16.695], [-8.104, 2.708, 16.668], [-6.502, 0.036, 16.671], [-11.358, 2.696, 16.716], [-9.733, -0.105, 16.742], [-14.624, 2.804, 16.667], [-12.945, 0.029, 16.653], [-3.174, 1.7, 15.079], [-1.641, 4.378, 15.078], [-6.407, 2.002, 15.09], [-4.952, 4.742, 15.091], [-9.763, 1.618, 15.077], [-8.136, 4.533, 15.082], [-13.065, 1.988, 15.1], [-11.282, 4.462, 15.079], [-0.033, 1.762, 15.083], [-14.522, 4.77, 15.098], [-1.613, 0.828, 13.494], [-16.207, 3.656, 13.525], [-4.858, 0.947, 13.455], [-3.26, 3.631, 13.529], [-8.102, 0.895, 13.524], [-6.488, 3.722, 13.445], [-11.376, 0.872, 13.529], [-9.724, 3.595, 13.493], [-14.598, 0.963, 13.452], [-12.97, 3.716, 13.46], [-1.622, 2.763, 10.286], [0.0, 0.0, 10.286], [-4.866, 2.763, 10.286], [-3.244, 0.0, 10.286], [-8.11, 2.763, 10.286], [-6.488, 0.0, 10.286], [-11.355, 2.763, 10.286], [-9.733, 0.0, 10.286], [-14.599, 2.763, 10.286], [-12.977, 0.0, 10.286], [-3.244, 1.842, 8.698], [-1.622, 4.605, 8.698], [-6.488, 1.842, 8.698], [-4.866, 4.605, 8.698], [-9.733, 1.842, 8.698], [-8.11, 4.605, 8.698], [-12.977, 1.842, 8.698], [-11.355, 4.605, 8.698], [0.0, 1.842, 8.698], [-14.599, 4.605, 8.698], [-1.622, 0.921, 7.095], [-16.221, 3.684, 7.095], [-4.866, 0.921, 7.095], [-3.244, 3.684, 7.095], [-8.11, 0.921, 7.095], [-6.488, 3.684, 7.095], [-11.355, 0.921, 7.095], [-9.733, 3.684, 7.095], [-14.599, 0.921, 7.095], [-12.977, 3.684, 7.095]]}}], "notes_on_the_results": {"notes": ["in the first cell, the contact's top layer has distorted, by up to 0.33 Å, as in a charge density wave that fits this cell or by the sheet's pull, while the slab's bottom was held flat, so the barriers and the step in the vacuum level include any change that this makes in the contact", "in the second cell, the contact's top layer has distorted, by up to 0.21 Å, as in a charge density wave that fits this cell or by the sheet's pull, while the slab's bottom was held flat, so the barriers and the step in the vacuum level include any change that this makes in the contact"]}, "run_times": ["starting structure from the learned potential PET-MAD, 2 runs (78 to 120 atoms): 23 to 64 s each on 16 vCPUs (AMD EPYC, Intel Xeon).", "r²SCAN+rVV10 relaxation in our DFT code (120 atoms): 2,221 s on 60 vCPUs (AMD EPYC).", "r²SCAN+rVV10 single point in our DFT code, 2 runs (78 to 120 atoms): 123 to 216 s each on 60 vCPUs (AMD EPYC).", "r²SCAN+rVV10 single points on the whole and its two parts in our DFT code (120 atoms): 266 s on 60 vCPUs (AMD EPYC).", "r²SCAN+rVV10 relaxation in our DFT code (78 atoms): 1,266 s on 16 vCPUs (AMD EPYC).", "r²SCAN+rVV10 single points on the whole and its two parts in our DFT code (78 atoms): 272 s on 16 vCPUs (AMD EPYC)."]}